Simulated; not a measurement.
{"formula": "Ga4Al5", "space_group": "Cmmm", "property": "surface energy and work function", "of": {"face": "(1 1 0)", "terminations": ["Ga, with Al at 0.08 Å beneath it as cut", "GaAl2, with GaAl2 at 2.37 Å beneath it as cut"]}, "method": {"name": "r²SCAN on a slab", "program": "our DFT code", "known_error": "In our r²SCAN tests, work functions were 0.2 eV too low on average and up to 0.7 (37 faces of 16 crystals), and five elements' mean surface energies within 21% of measurement; compounds' are untested."}, "notes": ["The surface stress is rough: in our test on one face of a metal, it went from 0.8 to 1.9 N/m with the mesh and the thickness.", "The cut breaks 28.1 Ga–Al (2.74 to 2.88 Å), 4.7 Al–Al (2.92 Å) and 4.7 Ga–Ga (2.92 Å) bonds per nm², for the two new faces together.", "The slab's two sides differ, so its energy and stress are their means, and any pair of numbers is in the order of the terminations.", "The slab is bare and stoichiometric. A learned potential (PET-OMat) chose its cut and starting positions, from which r²SCAN relaxed it, with its middle held. A reconstruction may have been missed, and no other thickness was tried."], "structure": {"cell": {"a": 8.683, "b": 12.533, "c": 2.8}, "sites": [["Ga", "8p", 0.1684, 0.3435, 0], ["Al", "2c", 0.5, 0, 0.5], ["Al", "4h", 0.1643, 0, 0.5], ["Al", "4i", 0, 0.1588, 0]], "relaxed_in": "r²SCAN", "starting_structure": "a calculated one from the Alexandria database", "slab": {"atoms": 18, "thickness_A": 14.3, "surface_cell": {"a": 2.8, "b": 7.62, "gamma": 90.0}}}, "values": {"mean_surface_energy_J_per_m2": 0.62, "work_function_eV": [4.13, 4.08], "mean_tensile_surface_stress_averaged_over_directions_N_per_m": 1.2, "outer_atoms_move_out_from_slab_middle_A": [{"Ga": -0.04}, {"Al": -0.03, "Ga": 0.0}]}, "ground_state": {"method": "r²SCAN", "program": "our DFT code", "energy_above_hull_meV_per_atom": 74, "magnetic_order": "none"}, "repeats": [{"of": "a slab", "report": ["VASP repeated this slab, with its atoms where our DFT code left them. Its figures, with our DFT code's in brackets, are: surface energy 0.63 J/m² (0.62 J/m²); surface stress 1.2 N/m (1.2 N/m); work function 4.13 and 4.09 eV (4.13 and 4.08 eV).", "Its runs were for 2 slabs together."]}], "notes_on_the_results": {"notes": ["Another cut of this face gives 0.68 J/m².", "The remaining notes are on the crystal's structure and ground state.", "The crystal's relaxation began in space group C2/m with 9 atoms in the primitive cell, and ended within 0.03 Å of the higher symmetry of space group Cmmm."]}, "run_times": {"this_property": ["The learned potential PET-OMat, first guess at the structure, which DFT may not use (9 atoms): 7 s on 4 vCPUs (AMD EPYC).", "The learned potential PET-OMat, screening and relaxations of candidate slabs, 3 runs (at most 112 atoms): from 43 s (1 face) to 5.3 min (13 faces) on 16 vCPUs (AMD EPYC), summing to 6.8 min.", "Our DFT code, r²SCAN relaxation in a fixed cell, 4 runs (cell with vacuum, 4 steps): from 12 s (18 atoms, 65 k-points) to 33 s (27 atoms, 65 k-points) on 16 vCPUs (Intel Xeon), summing to 84 s.", "Our DFT code, r²SCAN single point, 7 runs: from 9 s (9 atoms, 1,500 k-points) to 47 s (27 atoms, 100 k-points, cell with vacuum) on 16 vCPUs, summing to 3.0 min.", "Together these used 3.0 vCPU-hours.", "These runs were for 4 cuts of its faces together."]}}